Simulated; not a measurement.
{"formula": "(O2)RhF6", "space_group": "P-1", "property": "band gap", "method": {"name": "HSE06, without phonons or spin–orbit coupling", "program": "dft", "known_error": "In our tests HSE06 left no gap in two magnets that are measured to have one of about 1 eV or more."}, "notes": ["The calculation keeps the crystal's symmetry, so it could miss a gap that needs orbitals or charges to order, or atoms to pair.", "Spin–orbit coupling, which is left out, can open a gap in a partly filled 4d or 5d shell.", "The remaining notes are on the crystal's structure and ground state.", "r²SCAN+rVV10 can give a metal moments that are too large, or that the real one lacks, and can choose the wrong order."], "caution": "The crystal's structure or ground state is in some doubt; see the notes after the results.", "values": {"band_gap_eV": 0.0}, "structure": {"cell": {"a": 4.804, "b": 4.834, "c": 5.234, "alpha": 90.26, "beta": 88.74, "gamma": 99.93}, "sites": [["Rh", "1a", 0, 0, 0], ["O", "2i", 0.5716, 0.6096, 0.5122], ["F", "2i", 0.1175, 0.7173, 0.8144], ["F", "2i", 0.1196, 0.8548, 0.2956], ["F", "2i", 0.3504, 0.2214, 0.9509]], "relaxed_in": "r²SCAN+rVV10", "starting_structure": "a calculated one from the Materials Project"}, "ground_state": {"method": "r²SCAN+rVV10", "program": "dft", "energy_above_hull_meV_per_atom": 0, "band_gap_eV": 0.0, "magnetic_order": "antiferromagnetic"}, "notes_on_the_results": {"notes": ["The bands touch, cross or nearly do, so any gap is under 0.05 eV.", "The band edges aren't followed once the gap has closed, so how far the bands overlap or have crossed is unknown.", "The remaining notes are on the crystal's structure and ground state.", "The crystal's relaxation moved far from the starting structure.", "The crystal's O₂ or O₃ groups have unpaired electrons, which r²SCAN+rVV10 spreads into a band. The superoxides of K, Rb and Cs are really insulators (Kováčik et al., 2012, arXiv:1206.1423), and this crystal may well be one too.", "The ground state leaves out spin–orbit coupling, which is strong on Rh, and can change or remove the moments, and with them the order and any gap."]}, "run_times": {"this_property": ["HSE06 single point with band energies, 2 runs (18 atoms, 72 k-points, bands at 4 k-points, spin-polarised): 90 to 99 s each on 16 vCPUs (AMD EPYC).", "PBEsol+U single point, 6 runs (18 atoms, 12 k-points, spin-polarised): 8 to 11 s each on 4 vCPUs (AMD EPYC), summing to 56 s.", "PBEsol+U search for the lowest filling of the orbitals (18 atoms, 12 k-points, spin-polarised, light settings): 1.8 min on 4 vCPUs (AMD EPYC).", "Together these used 61 vCPU-minutes."]}}